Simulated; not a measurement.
{"formula": "Ca3Ir2As3", "space_group": "Cmcm", "property": "plasma frequency and Fermi velocity", "method": {"name": "r²SCAN", "program": "The DFT code and BoltzTraP2 26.3.1", "known_error": "In our tests on 28 metals, its plasma frequencies missed the measured ones by 13% in the median and were mostly too high, most of all in the magnets Fe and FeSn, at 1.7 and 2.6 times the measured."}, "notes": ["BoltzTraP2 interpolated the bands from 1910 irreducible k-points. The sums over the Fermi surface are at 300 K, without spin–orbit coupling. The plasma frequency is Drude's, unscreened. All electrons are taken to have one mean free path λ, which isn't calculated. Correlations that make electrons heavier are left out."], "values": {"plasma_frequency_eV": 3.24, "rms_fermi_velocity_1e5_m_per_s": 4.23, "resistivity_times_mean_free_path_1e-16_ohm_m2": 22.4, "lowest_plasma_frequency_eV": 1.92, "highest_plasma_frequency_eV": 4.6, "resistivity_times_mean_free_path_along_best_axis_1e-16_ohm_m2": 13.2, "resistivity_times_mean_free_path_along_worst_axis_1e-16_ohm_m2": 48.7}, "structure": {"cell": {"a": 4.31, "b": 10.766, "c": 14.321}, "sites": [["Ca", "4c", 0, 0.1368, 0.25], ["Ca", "8f", 0, 0.4172, 0.1096], ["Ir", "8f", 0, 0.2968, 0.6008], ["As", "4c", 0, 0.8324, 0.25], ["As", "8f", 0, 0.1395, 0.0362]], "relaxed_in": "r²SCAN", "starting_structure": "a calculated one from the Alexandria database"}, "ground_state": {"method": "r²SCAN", "program": "dft", "energy_above_hull_meV_per_atom": 66, "magnetic_order": "none"}, "notes_on_the_results": {"notes": ["The plasma frequency is 4.60 eV along a, 2.56 along c and 1.92 along b, with a root mean square of 3.24. On their own k-mesh, these sums have 0.46 states per eV and atom at the Fermi level.", "The resistivity times λ is 13.2 × 10⁻¹⁶ Ω m² along a, 26.5 along c and 48.7 along b, with a harmonic mean of 22.4."]}, "run_times": {"this_property": ["r²SCAN single point with band energies, 10 runs (16 atoms, 180 k-points): from 19 s (bands at 60 k-points) to 82 s (bands at 303 k-points) on 16 vCPUs, summing to 6.6 min.", "BoltzTraP2, band interpolation and Boltzmann transport, 5 runs (16 atoms, 8 bands): from 2 s (60 irreducible k-points) to 19 s (1,910 irreducible k-points) on 4 vCPUs (AMD EPYC), summing to 32 s.", "Together these used 1.8 vCPU-hours."]}}